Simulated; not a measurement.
{"formula": "ThIn3", "space_group": "Pm-3m", "property": "plasma frequency and Fermi velocity", "method": {"name": "r²SCAN", "program": "The DFT code and BoltzTraP2 26.3.1", "known_error": "In our tests on 28 metals, its plasma frequencies missed the measured ones by 13% in the median and were mostly too high, most of all in the magnets Fe and FeSn, at 1.7 and 2.6 times the measured."}, "notes": ["BoltzTraP2 interpolated the bands from 1120 irreducible k-points. The sums over the Fermi surface are at 300 K, without spin–orbit coupling. The plasma frequency is Drude's, unscreened. All electrons are taken to have one mean free path λ, which isn't calculated. Correlations that make electrons heavier are left out."], "structure": {"cell": {"a": 4.724}, "sites": [["Th", "1a", 0, 0, 0], ["In", "3c", 0, 0.5, 0.5]], "relaxed_in": "r²SCAN", "starting_structure": "a calculated one from the Materials Project"}, "values": {"plasma_frequency_eV": 6.47, "rms_fermi_velocity_1e5_m_per_s": 9.37, "resistivity_times_mean_free_path_1e-16_ohm_m2": 11.4}, "ground_state": {"method": "r²SCAN", "program": "dft", "energy_above_hull_meV_per_atom": 0, "magnetic_order": "none"}, "notes_on_the_results": {"notes": ["On their own k-mesh, these sums have 0.48 states per eV and atom at the Fermi level."]}, "run_times": {"this_property": ["r²SCAN single point with band energies, 8 runs (4 atoms, 500 k-points): from 6 s (bands at 40 k-points) to 15 s (bands at 320 k-points) on 4 vCPUs (AMD EPYC), summing to 85 s.", "r²SCAN single point with band energies (4 atoms, 500 k-points, bands at 1,120 k-points): 9 s on 16 vCPUs (AMD EPYC).", "BoltzTraP2, band interpolation and Boltzmann transport, 5 runs (4 atoms, 3 bands): from 8 s (40 irreducible k-points) to 25 s (1,120 irreducible k-points) on 4 vCPUs (AMD EPYC), summing to 61 s.", "Together these used 12 vCPU-minutes."]}}